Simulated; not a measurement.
{"reaction": "NiCl2(cod) → NiCl(cod) + Cl", "what": "Loss of Cl from dichloro(1,5-cyclooctadiene)nickel as a radical, in the gas", "ligands": {"cod": "1,5-cyclooctadiene"}, "about": "Each species is calculated as one uncharged molecule in vacuum, in its lowest form found, whatever its form in a real solid, liquid or vapour. Molecules are chosen to fill series, and some have never been made.", "series": ["Loss of Cl from MCl2(cod) as a radical, in the gas"], "method": {"program": "The DFT code, in Gaussian basis sets, with all electrons and scalar relativity (X2C).", "structures": "Shapes, conformers and spins were searched with the learned potential OrbMol-v2. The lowest few of each spin were then relaxed in PBE0-D3(BJ), which also gave the harmonic vibrations. That used x2c-TZVPPall on C and H, and the energies' basis on other atoms.", "energies": "Single points on those structures, each with a search for lower electronic states, in x2c-TZVPPall (quadruple zeta from K on) with added diffuse functions, and with no counterpoise correction. Open shells are unrestricted, and so is a singlet where that lowers it. Each species has the spin that is lowest in ωB97M-V, which is the main method. ωB97M(2) is a double hybrid. Its second-order term can fail badly for a partly filled d shell, above all in the first row.", "CCSD(T)": "On restricted Hartree–Fock orbitals, in x2c-TZVPPall, plus MP2's change on going to x2c-QZVPPall with added diffuse functions. Hf to Hg instead have cc-pwCVTZ-PP and cc-pwCVQZ-PP, with core potentials. The valence is correlated, with any shells just under it, and the rest is frozen. It isn't extrapolated to a complete basis.", "thermal_terms": "An ideal gas at 1 bar, of rigid rotors with PBE0-D3(BJ)'s unscaled harmonic vibrations. The entropy of modes under about 100 cm⁻¹ is damped by Grimme's formula. Only one conformer counts, so entropies and free energies of floppy molecules are rough. All the methods share these terms, and the spin–orbit shift.", "charges_and_bond_orders": "Intrinsic charges and spin populations come from the DFT code's own form of intrinsic atomic orbitals, and bond orders are Wiberg–Mayer indices in similar orbitals.", "spin_orbit_coupling": "Only degenerate radicals' first-order lowering is counted, from their PBE0 orbitals, or for a free atom from the DFT code's built-in PBE atom."}, "check_against_measurements": "On 30 measured transition metals' bond enthalpies (nearly all to F, Cl or methyl, and none of them to Zr or Hf), ωB97M-V is off by a mean of 18 kJ/mol (4.8%), and passes the marks that were set beforehand. Its changes between like molecules are 23% off, and 47 of the 49 clear ones have the right sign. The other methods' mean errors are PBE0-D3(BJ) 3.7%, r²SCAN-D4 6.2%, ωB97M(2) 5.3%, CCSD(T) 3.8% on 25. CCSD(T)'s leaves out 1 case with a free Cu atom or opposed spins, withheld by a rule made after this check showed that such values can be far off.", "check_of_the_search": "Of 139 random reactions that were searched again, with 2.5 times the effort and other random starts, 0 of 263 species and 2 of 32 saddles came out over 4 kJ/mol lower. The largest fall in a barrier was 41 kJ/mol (13%). The reaction enthalpies moved by a mean of 0.1 kJ/mol (0.04%). That leaves out 1 whose repeat hadn't ended.", "doubts": ["Some of these results are doubtful; see the notes after them."], "products_less_reactants": {"enthalpy_at_298_K_kJ_per_mol": {"ωB97M-V": 265.8, "PBE0-D3(BJ)": 259.7, "r²SCAN-D4": 253.0, "ωB97M(2)": 197.9, "CCSD(T)": 227.8}, "agreement": "The 5 values agree on its sign. They span 68 kJ/mol, or 26% of ωB97M-V's.", "its_parts_kJ_per_mol": {"ωB97M-V electronic energy": 274.7, "spin–orbit shift": -3.7, "PBE0-D3(BJ) zero-point energy": -7.1, "heating to 298 K": 1.8}, "PBE0-D3(BJ)_entropy_at_298_K_J_per_mol_K": 134, "ωB97M-V_Gibbs_energy_at_1_bar_kJ_per_mol": {"298 K": 226, "500 K": 199, "700 K": 172}, "D3(BJ)_dispersion's_part_of_PBE0's_value_kJ_per_mol": 17.3}, "the_broken_bond_in_PBE0-D3(BJ)": {"ligand": "Cl", "distances_Å": {"Ni–Cl": 2.181}, "bond_order": 0.47, "relaxed_force_constant_N_per_m": 166, "ligand's_intrinsic_charge_e": -0.67, "ligand's_Bader_charge_e": -0.64, "electronic_energy_to_part_the_unrelaxed_fragments_kJ_per_mol": 349, "their_relaxation_afterwards_kJ_per_mol": {"the rest": -80, "the ligand": 0}}, "ceilings_on_the_rate": {"method": "A rough ceiling, as no path was searched: the equilibrium constant, times the rate at which the two products would rejoin if every collision of hard spheres 5 Å across did so, and at most kT/h. A barrier to rejoining, a change of spin or the need to line up makes the real rate lower, perhaps by powers of ten. It's the forward rate alone, in the high-pressure limit, so a small molecule at a reactor's pressure can be far slower, and a surface far faster. The rates aren't checked against measurements, and an error of 10 kJ/mol changes one 8-fold at 300 °C. The methods share their entropies, whose error can be tenfold too, and isn't in the spread.", "200 °C": {"log10_of_the_rate_per_s": {"ωB97M-V": -12.5, "PBE0-D3(BJ)": -11.8, "r²SCAN-D4": -11.1, "ωB97M(2)": -5.0, "CCSD(T)": -8.3}, "spread_across_methods_in_powers_of_ten": 7.5, "in_ωB97M-V": {"set_by": "the products' parting", "ΔH_kJ_per_mol": 266, "log10_of_the_prefactor_of_exp(−ΔH/RT)_per_s": 16.9}}, "300 °C": {"log10_of_the_rate_per_s": {"ωB97M-V": -7.4, "PBE0-D3(BJ)": -6.9, "r²SCAN-D4": -6.2, "ωB97M(2)": -1.2, "CCSD(T)": -3.9}, "spread_across_methods_in_powers_of_ten": 6.2, "in_ωB97M-V": {"set_by": "the products' parting", "ΔH_kJ_per_mol": 266, "log10_of_the_prefactor_of_exp(−ΔH/RT)_per_s": 16.8}}, "400 °C": {"log10_of_the_rate_per_s": {"ωB97M-V": -3.8, "PBE0-D3(BJ)": -3.4, "r²SCAN-D4": -2.8, "ωB97M(2)": 1.4, "CCSD(T)": -0.9}, "spread_across_methods_in_powers_of_ten": 5.3, "in_ωB97M-V": {"set_by": "the products' parting", "ΔH_kJ_per_mol": 266, "log10_of_the_prefactor_of_exp(−ΔH/RT)_per_s": 16.8}}}, "species": [{"species": "NiCl2(cod)", "name": "dichloro(1,5-cyclooctadiene)nickel", "formula": "C8H12Cl2Ni", "spin": "triplet", "⟨S²⟩_in_ωB97M-V": 2.007, "spins_tried": ["singlet", "triplet"], "electronic_energies_of_other_low_spins_over_this_one_kJ_per_mol": {"singlet": {"ωB97M-V": 58.1, "PBE0-D3(BJ)": 51.2, "r²SCAN-D4": 11.1, "ωB97M(2)": -54.9}}, "starts_relaxed": {"by the learned potential": 82, "by DFT, until clearly higher": 4}, "in_PBE0-D3(BJ)": {"bonds_to_the_centre": [{"ligand": "Cl", "count": 2, "distances_Å": {"Ni–Cl": 2.181}, "bond_order": 0.47, "relaxed_force_constant_N_per_m": 166, "ligand's_intrinsic_charge_e": -0.67}, {"ligand": "cod", "count": 1, "binds": "by 4 of its 4 possible donor atoms", "distances_Å": {"Ni–C": [2.311, 2.311, 2.365, 2.366]}, "sum_of_those_bonds'_orders": 0.65, "ligand's_intrinsic_charge_e": 0.12}], "angles_degrees": {"Cl–Ni–Cl": [132], "Cl–Ni–cod": [114]}, "centre's_charge_e": {"intrinsic": 1.22, "Bader": 1.04}, "centre's_intrinsic_spin_population": 1.67, "dipole_moment_D": 7.26, "highest_filled_level_eV": -7.32, "orbital_gap_eV": 4.44, "zero_point_energy_kJ_per_mol": 488.7, "entropy_at_298_K_J_per_mol_K": 463, "strongest_harmonic_infrared_bands_[cm⁻¹,km/mol]": [[387, 85], [779, 23], [1460, 30], [3042, 36], [3085, 34]], "atoms_Å": "Ni 0.000 0.000 0.000; Cl 1.324 0.231 1.718; Cl -1.786 1.077 -0.634; C -0.200 -0.844 -2.914; C -0.684 -2.142 -2.248; C -0.914 -2.043 -0.766; C 0.002 -2.303 0.194; C 1.441 -2.676 0.003; C 2.150 -2.017 -1.190; C 1.832 -0.561 -1.387; C 0.834 -0.068 -2.155; H 0.190 -1.077 -3.911; H -1.055 -0.183 -3.058; H -1.628 -2.424 -2.719; H 0.011 -2.957 -2.447; H -1.931 -1.841 -0.447; H -0.348 -2.327 1.223; H 1.967 -2.404 0.918; H 1.517 -3.765 -0.092; H 1.933 -2.557 -2.111; H 3.226 -2.109 -1.029; H 2.527 0.149 -0.952; H 0.813 1.006 -2.316"}}, {"species": "NiCl(cod)", "name": "chloro(1,5-cyclooctadiene)nickel", "formula": "C8H12ClNi", "spin": "doublet", "⟨S²⟩_in_ωB97M-V": 0.764, "starts_relaxed": {"by the learned potential": 40, "by DFT, until clearly higher": 1}, "in_PBE0-D3(BJ)": {"bonds_to_the_centre": [{"ligand": "Cl", "count": 1, "distances_Å": {"Ni–Cl": 2.128}, "bond_order": 0.51, "relaxed_force_constant_N_per_m": 183, "ligand's_intrinsic_charge_e": -0.68}, {"ligand": "cod", "count": 1, "binds": "by 4 of its 4 possible donor atoms", "distances_Å": {"Ni–C": [2.072, 2.1, 2.13, 2.162]}, "sum_of_those_bonds'_orders": 1.1, "ligand's_intrinsic_charge_e": -0.12}], "angles_degrees": {"Cl–Ni–cod": [167]}, "centre's_charge_e": {"intrinsic": 0.8, "Bader": 0.67}, "centre's_intrinsic_spin_population": 0.95, "dipole_moment_D": 6.63, "highest_filled_level_eV": -6.46, "orbital_gap_eV": 5.04, "zero_point_energy_kJ_per_mol": 481.6, "entropy_at_298_K_J_per_mol_K": 432, "strongest_harmonic_infrared_bands_[cm⁻¹,km/mol]": [[380, 34], [1468, 14], [3032, 52], [3079, 55], [3116, 24]], "atoms_Å": "Ni 0.000 0.000 0.000; Cl -1.960 0.613 -0.560; C 2.033 -2.036 0.721; C 1.013 -1.964 1.871; C 0.334 -0.631 2.006; C 0.916 0.592 1.867; C 2.376 0.840 1.611; C 2.704 0.969 0.113; C 1.923 0.039 -0.771; C 1.600 -1.265 -0.499; H 2.172 -3.083 0.446; H 3.008 -1.680 1.052; H 0.236 -2.713 1.703; H 1.500 -2.240 2.813; H -0.692 -0.656 2.361; H 0.306 1.462 2.096; H 2.672 1.764 2.111; H 2.970 0.047 2.065; H 3.780 0.825 -0.041; H 2.488 1.989 -0.211; H 1.747 0.394 -1.783; H 1.169 -1.847 -1.310"}}, {"species": "Cl", "name": "chlorine atom", "formula": "Cl", "smiles": "[Cl]", "spin": "doublet", "⟨S²⟩_in_ωB97M-V": 0.752}], "notes_on_the_results": {"doubts": ["ωB97M-V's reaction energy is 38 kJ/mol above CCSD(T)'s 237 (both electronic), so the main value is unsure.", "The reaction energy by ωB97M(2) lies 55 kJ/mol outside the range of ωB97M-V, PBE0-D3(BJ) and r²SCAN-D4. Either side may be wrong, as where one determinant describes a species badly.", "The methods disagree on the spin of NiCl2(cod): the singlet is lower in ωB97M(2). Every value is for the triplet."]}, "run_times": ["search over shapes, conformers and spins, with the learned potential OrbMol-v2, 2 runs (22 to 23 atoms): 125 to 325 s each on 4 vCPUs (AMD EPYC).", "PBE0-D3(BJ) relaxations and vibrations, in the DFT code (23 atoms): 1,732 s on 16 vCPUs (AMD EPYC).", "single points in four functionals, with PBE0's charges and bond orders, in the DFT code, 2 runs (23 atoms): 455 to 853 s each on 16 vCPUs (AMD EPYC).", "PBE0-D3(BJ) relaxations and vibrations, in the DFT code (22 atoms): 686 s on 8 vCPUs (AMD EPYC).", "single points in four functionals, with PBE0's charges and bond orders, in the DFT code (22 atoms): 716 s on 8 vCPUs (AMD EPYC).", "PBE0-D3(BJ) relaxations and vibrations, in the DFT code (1 atoms): 5 s on 4 vCPUs (Intel Xeon).", "single points in four functionals, with PBE0's charges and bond orders, in the DFT code (1 atoms): 7 s on 4 vCPUs (Intel Xeon).", "CCSD(T) in a triple-zeta basis, and MP2 in a quadruple-zeta one, in the DFT code, 2 runs (22 to 23 atoms): 138 to 144 s each on one H200.", "CCSD(T) in a triple-zeta basis, and MP2 in a quadruple-zeta one, in the DFT code (1 atoms): 4 s on 4 vCPUs (AMD EPYC).", "PBE0-D3(BJ) single points of the two unrelaxed fragments, in the DFT code (22 atoms): 32 s on 8 vCPUs (AMD EPYC)."]}